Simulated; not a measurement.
{"formula": "BaSr2Ti2O7", "space_group": "I4/mmm", "property": "quasiparticle band gap", "method": {"name": "G₀W₀ from r²SCAN with the DFT code's correction for the incomplete basis, without phonons or spin–orbit coupling, but for the values that name the coupling", "program": "The DFT code, with the basis correction from", "known_error": "In our tests on 28 compounds of Ti, V or Cr, G₀W₀ from r²SCAN with the basis correction and the self-energy's diagonal alone missed 9 measured band gaps by 0.3 eV on average (by 6% in the median) and by 0.9 at worst, and was too wide in 7 and too narrow in 2. It lay from 0.27 eV below to 2.61 eV above the 19 measured optical gaps, which excitons can lower, and differed from them by 32% in the median. Spin–orbit coupling was included in 24 of those tests."}, "notes": ["For the gap with spin–orbit coupling, each band edge is moved as the coupling moves it in r²SCAN.", "Excitons absorb light below this gap: by some tens of meV in a covalent semiconductor, by up to several tenths of an eV in an oxide, and by 1 to 4 eV where molecular ions or separate groups, such as NO₂⁻ or VO₄³⁻, hold them.", "Coordinates of k are in the reciprocal axes of the conventional cell."], "structure": {"cell": {"a": 3.945, "c": 20.524}, "sites": [["Ba", "2a", 0, 0, 0], ["Sr", "4e", 0, 0, 0.1848], ["Ti", "4e", 0, 0, 0.3997], ["O", "2b", 0, 0, 0.5], ["O", "4e", 0, 0, 0.3057], ["O", "8g", 0, 0.5, 0.0999]], "relaxed_in": "r²SCAN", "starting_structure": "a calculated one, made by putting other elements into a structure from the Materials Project or the Crystallography Open Database and relaxing it with the learned potential PET-OMat"}, "values": {"band_gap_eV": 3.47, "gap_type": "indirect", "valence_top_at": "zone-boundary point k = (0.5, 0.5, 0)", "conduction_bottom_at": "Γ", "least_direct_gap_eV": 3.71, "least_direct_gap_at": "Γ", "numerical_error_eV": 0.25, "quasiparticle_weight_at_valence_top": 0.73, "quasiparticle_weight_at_conduction_bottom": 0.75, "gap_between_the_same_states_in_r²SCAN_eV": 2.26, "gap_between_the_same_states_with_bare_exchange_eV": 14.5, "band_gap_with_spin_orbit_eV": 3.47, "least_direct_gap_with_spin_orbit_eV": 3.67}, "ground_state": {"method": "r²SCAN", "program": "dft", "energy_above_hull_meV_per_atom": 3, "band_gap_eV": 2.26, "magnetic_order": "none"}, "notes_on_the_results": {"notes": ["On 72 k-points, with the screening and the empty bands cut off at 100 eV, G₀W₀'s gap is an unconverged 3.53 eV between the final edge states. Extrapolating the mesh, from 36 and 72 points, changes that by −0.01 eV. The DFT code's own correction for the incomplete basis, taken from two further runs on that finer mesh, one without it and one with it and with the program's own choice of bands and screening cutoff, changes it by −0.05 eV. The numerical error is about ±0.25 eV, mostly from the basis. The basis's share of that error isn't measured for this crystal, but is taken as 40% of the correction, and at least 0.25 eV.", "The compact d levels of Ti converge very slowly with the basis in GW, so where they form a band edge, the gap rests on the DFT code's correction for that basis, and may be off by a few tenths of an eV. Its accuracy isn't established for Ti, where the error may be larger.", "Spin–orbit coupling changes r²SCAN's gap by under 0.02 eV.", "As is usual, this G₀W₀ takes only the self-energy's diagonal, and linearises the quasiparticle equation. The weights Z are from the runs without the basis correction.", "The DFT code gives the quasiparticle levels and their correction for the basis, and our own scripts extrapolate them in k-points and interpolate them onto a denser mesh of k-points."]}, "run_times": {"this_property": ["G₀W₀@r²SCAN quasiparticle energies with their ground state (12 atoms, 36 k-points, 411 bands, 100 eV screening cutoff): 75 s on 4 vCPUs (Intel Xeon).", "G₀W₀@r²SCAN quasiparticle energies with their ground state (12 atoms, 72 k-points, 411 bands, 100 eV screening cutoff): 21 s on 16 vCPUs (Intel Xeon).", "r²SCAN single point with band energies, 2 runs (12 atoms, 64 k-points): 6 s (bands at 1 k-point) and 7 s (bands at 12 k-points) on 4 vCPUs (Intel Xeon).", "G₀W₀@r²SCAN quasiparticle energies without the basis correction, with their ground state (12 atoms, 72 k-points, 411 bands, 100 eV screening cutoff): 78 s on 4 vCPUs (Intel Xeon).", "G₀W₀@r²SCAN quasiparticle energies with the basis correction, with their ground state (12 atoms, 72 k-points, 284 bands, 100 eV screening cutoff): 80 s on 4 vCPUs (Intel Xeon).", "r²SCAN+SOC single point with band energies (12 atoms, 64 k-points, with a search for the band edges over many further k-points): 12 s on 16 vCPUs (Intel Xeon).", "Together these used 25 vCPU-minutes."]}}